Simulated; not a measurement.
{"formula": "CaAuIn4", "space_group": "Pmma", "property": "Mössbauer parameters", "of": {"nucleus": "197Au"}, "method": {"name": "r²SCAN", "program": "dft", "known_error": "Those of linear gold(I) were 11 to 38% too small, and those of square-planar gold(III) up to 1.9 mm/s off, most of all where the measured one is near zero."}, "notes": ["Spin–orbit coupling is left out, which can move the gradients at and beside Au and In. In our tests it moved some heavy elements' by next to nothing, and Bi's in Bi₂Se₃ by over half.", "The line was fitted to shifts from −1.47 to +2.45 mm/s, so one outside that range may be further off."], "structure": {"cell": {"a": 7.867, "b": 4.622, "c": 8.299}, "sites": [["Ca", "2e", 0.25, 0, 0.3748], ["Au", "2e", 0.25, 0, 0.7342], ["In", "2a", 0, 0, 0], ["In", "2f", 0.25, 0.5, 0.0805], ["In", "4j", 0.0547, 0.5, 0.6754]], "relaxed_in": "r²SCAN", "starting_structure": "a calculated one from the Alexandria database"}, "values": {"sites": {"Au": {"isomer_shift_mm_per_s": null, "quadrupole_splitting_mm_per_s": 2.41, "Vzz_1e21_V_per_m2": 21.1, "asymmetry": 0.69, "Vzz_axis": "along c (towards a neighbouring Ca)"}}}, "ground_state": {"method": "r²SCAN", "program": "dft", "energy_above_hull_meV_per_atom": 94, "magnetic_order": "none"}, "notes_on_the_results": {"notes": ["The parameters are for atoms at rest. Velocities are for the γ ray of 77.3 keV. The splitting has the sign of eQVzz, for the ground level's tabulated quadrupole moment Q of +547 mb (Stone, IAEA, INDC(NDS)-0833, 2021).", "At Au the isomer shift comes out as +3.86 mm/s.", "By Löwdin's projections in the DFT code, Au's d orbitals hold 9.63 electrons, and dxy + dx²−y² − (dxz + dyz)/2 − dz² is −0.04, with z along the axis of Vzz. These counts move charge from anions to cations, so they compare only between sites with like neighbours, and to about 0.03 electron. A positive imbalance makes Vzz more positive, but uneven p orbitals, which aren't counted, often outweigh it.", "The isomer shift is against a source in Pt, from the density at the nucleus by a straight line that is fitted to the measured shifts of 12 sites. It misses those by nearly a fifth of their range, so the shift isn't given as a value.", "The remaining notes are on the crystal's structure and ground state.", "Another structure of this formula, one from Alexandria in space group P2_1/m, lies 74 meV per atom below the crystal."]}, "run_times": {"this_property": ["r²SCAN single point with electric field gradients (12 atoms, 600 k-points): 54 s on 4 vCPUs (Intel Xeon).", "r²SCAN single point with electric field gradients on a coarser k-mesh as a check (12 atoms, 300 k-points): 73 s on 4 vCPUs (Intel Xeon).", "r²SCAN single point (12 atoms, 300 k-points): 18 s on 16 vCPUs (Intel Xeon).", "Together these used 13 vCPU-minutes."]}}